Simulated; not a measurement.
{"formula": "Pd3Ag2S", "space_group": "P4_132", "property": "surface energy and work function", "of": {"face": "(1 1 1)", "terminations": ["S (out of Pd3S), with 3 Pd at 1.52 Å beneath it as cut", "3 Ag, with Ag at 0.56 Å, 3 Pd (out of Pd3S) at 0.77 Å and Ag at 0.99 Å beneath it as cut"]}, "method": {"name": "r²SCAN on a slab", "program": "dft", "known_error": "In our r²SCAN tests, work functions were 0.2 eV too low on average and up to 0.7 (37 faces of 16 crystals), and five elements' mean surface energies within 21% of measurement; compounds' are untested."}, "notes": ["The surface stress is rough: in our test on one face of a metal, it went from 0.8 to 1.9 N/m with the mesh and the thickness.", "The cut isn't flat, but goes round some atoms.", "The cut breaks 29.4 Pd–Ag (2.97 to 3.07 Å), 6.5 Pd–Pd (3.00 Å), 6.5 Pd–S (2.30 Å) and 3.3 Ag–Ag (2.75 Å) bonds per nm², for the two new faces together.", "The slab's two sides differ, so its energy and stress are their means, and any pair of numbers is in the order of the terminations.", "The slab is bare and stoichiometric. A learned potential (PET-OMat) chose its cut and starting positions, from which r²SCAN relaxed it, with its middle held. A reconstruction may have been missed, and no other thickness was tried."], "values": {"mean_surface_energy_J_per_m2": 0.96, "work_function_eV": [5.29, 4.45], "mean_tensile_surface_stress_averaged_over_directions_N_per_m": 1.5, "outer_atoms_move_out_from_slab_middle_A": [{"S": -0.23}, {"Ag": -0.28}]}, "structure": {"cell": {"a": 7.284}, "sites": [["Pd", "12d", 0.125, 0.1946, 0.4446], ["Ag", "8c", 0.0586, 0.0586, 0.0586], ["S", "4a", 0.375, 0.375, 0.375]], "relaxed_in": "r²SCAN", "starting_structure": "a calculated one from the Materials Cloud three-dimensional crystals database, as copied in the data set Massive Atomic Diversity", "slab": {"atoms": 72, "thickness_A": 12.6, "surface_cell": {"a": 10.3, "b": 10.3, "gamma": 60.0}}}, "ground_state": {"method": "r²SCAN", "program": "dft", "energy_above_hull_meV_per_atom": 0, "magnetic_order": "none"}, "notes_on_the_results": {"notes": ["Another cut of this face gives 0.94 J/m², as the mean of its two sides."]}, "run_times": {"this_property": ["The learned potential PET-OMat, first guess at the structure, which DFT may not use (24 atoms): 8 s on 4 vCPUs (Intel Xeon).", "The learned potential PET-OMat, screening and relaxations of candidate slabs, 4 runs: from 84 s (at most 122 atoms, 2 faces) to 2.2 min (at most 112 atoms, 5 faces) on 16 vCPUs, summing to 7.0 min.", "r²SCAN relaxation in a fixed cell, 3 runs (48 atoms, cell with vacuum): from 62 s (20 k-points, 4 steps) to 96 s (20 k-points, 5 steps) on 16 vCPUs (AMD EPYC), summing to 4.0 min.", "r²SCAN single point, 3 runs (48 atoms, cell with vacuum): from 95 s (48 k-points) to 1.8 min (64 k-points) on 16 vCPUs (AMD EPYC), summing to 5.1 min.", "r²SCAN single point, 6 runs: from 3.2 min (24 atoms, 576 k-points) to 8.8 min (24 atoms, 624 k-points) on 4 vCPUs, summing to 33 min.", "r²SCAN relaxation in a fixed cell, 2 runs (cell with vacuum): 85 s (48 atoms, 20 k-points, 4 steps) and 2.9 min (72 atoms, 16 k-points, 5 steps) on 16 vCPUs.", "r²SCAN relaxation in a fixed cell (72 atoms, 16 k-points, cell with vacuum, 4 steps): 6 s on one H100 GPU.", "Together these used 7.6 vCPU-hours and 6 s of an H100.", "These runs were for 6 cuts of its faces together."]}}